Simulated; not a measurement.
{"formula": "ScAl2CON", "space_group": "R-3m", "property": "Seebeck coefficient against doping and temperature", "of": {"carriers": "electrons"}, "method": {"name": "Boltzmann equation at a constant relaxation time, on HSE06's bands with spin–orbit coupling, as our own script fitted them to its levels and r²SCAN's", "program": "The DFT code and BoltzTraP2 26.3.1", "known_error": "In our tests on 16 doped crystals with gaps under 1 eV in r²SCAN, it missed 66 measured coefficients by 20 μV/K in the median, and nine in ten by under 70. Our checks add no k-points between the lines that a note describes, so a value can occasionally be off by several times what they show, above all where many bands cross near an edge, as in a supercell."}, "notes": ["Each mass is that of one parabolic band with as many electrons and the same conductivity or Seebeck coefficient. Those are of the electrons alone, and count the undoped crystal's own among them.", "While one sign of carrier conducts, the coefficient depends on how the relaxation time changes with energy, and not on its length. The second set of values has scattering in proportion to the density of states, which in doped crystals missed measurements by more, nearly always falling short, and sometimes had the wrong sign.", "The highest power factor is sought among the dopings of 10¹⁷ to 10²¹ per cm³ that give the coefficient the carriers' own sign, and leave the Fermi level within 0.5 eV of the gap.", "Doping only moves the Fermi level in the static crystal's bands, which is crude at 10²¹ per cm³. Phonon drag and polarons are left out, and whether the crystal can be so doped or so heated isn't calculated."], "caution": "Some of these results are doubtful; see the notes after them.", "structure": {"cell": {"a": 3.226, "c": 44.404}, "sites": [["Sc", "3a", 0, 0, 0], ["Sc", "3b", 0, 0, 0.5], ["Al", "6c", 0, 0, 0.1172], ["Al", "6c", 0, 0, 0.2686], ["C", "6c", 0, 0, 0.1996], ["O", "6c", 0, 0, 0.3104], ["N", "6c", 0, 0, 0.0734]], "relaxed_in": "r²SCAN", "starting_structure": "a calculated one from the Materials Cloud three-dimensional crystals database, as copied in the data set Massive Atomic Diversity"}, "values": {"net_doping_per_cm3": [1e+18, 1e+19, 1e+20, 1e+21], "seebeck_coefficient_microvolt_per_K": {"300 K": [-562, -364, -170, -27], "600 K": [-626, -428, -230, -68], "900 K": [-611, -474, -278, -112]}, "seebeck_coefficient_with_scattering_by_density_of_states_microvolt_per_K": {"300 K": [-536, -340, -158, 22], "600 K": [-603, -405, -208, -4], "900 K": [-520, -434, -236, -37]}, "seebeck_coefficient_by_axis_microvolt_per_K": {"a": {"300 K": [-563, -365, -172, -27], "600 K": [-627, -428, -231, -69], "900 K": [-611, -475, -279, -113]}, "c": {"300 K": [-505, -307, -113, null], "600 K": [-563, -365, -167, null], "900 K": [-602, -407, -210, null]}}, "conductivity_over_relaxation_time_1e18_per_ohm_m_s": {"300 K": [0.054, 0.54, 5.4, 39], "600 K": [0.05, 0.5, 5.0, 36], "900 K": [0.047, 0.44, 4.3, 32]}, "conductivity_over_relaxation_time_by_axis_1e18_per_ohm_m_s": {"a": {"300 K": [0.079, 0.79, 7.9, 59], "600 K": [0.074, 0.74, 7.3, 54], "900 K": [0.07, 0.65, 6.3, 48]}, "c": {"300 K": [0.0046, 0.044, 0.34, null], "600 K": [0.0026, 0.026, 0.22, null], "900 K": [0.0018, 0.017, 0.15, null]}}, "undoped_seebeck_coefficient_microvolt_per_K": {"600 K": -63, "900 K": -13}, "undoped_seebeck_coefficient_with_scattering_by_density_of_states_microvolt_per_K": {"600 K": 258, "900 K": 254}, "undoped_seebeck_coefficient_by_axis_microvolt_per_K": {"a": {"600 K": -54, "900 K": -8}, "c": {"600 K": null, "900 K": null}}, "undoped_conductivity_over_relaxation_time_1e18_per_ohm_m_s": {"600 K": 0.00035, "900 K": 0.018}, "undoped_conductivity_over_relaxation_time_by_axis_1e18_per_ohm_m_s": {"a": {"600 K": 0.00052, "900 K": 0.027}, "c": {"600 K": null, "900 K": null}}, "undoped_carriers_of_each_sign_per_cm3": {"600 K": 3600000000000000.0, "900 K": 2e+17}, "fermi_level_above_the_conduction_band_bottom_eV": {"300 K": [-0.1, -0.04, 0.03, 0.24], "600 K": [-0.26, -0.14, -0.01, 0.21], "900 K": [-0.44, -0.26, -0.07, 0.18]}, "conductivity_mass_in_electron_masses": {"300 K": [0.52, 0.52, 0.53, 0.72], "600 K": [0.56, 0.56, 0.57, 0.78], "900 K": [0.64, 0.64, 0.66, 0.87]}, "seebeck_mass_in_electron_masses": {"300 K": [1.7, 1.7, 1.6, 0.9], "600 K": [1.4, 1.4, 1.3, 1.2], "900 K": [1.3, 1.3, 1.3, 1.4]}, "highest_power_factor_over_relaxation_time_1e10_W_per_m_K2_s": {"300 K": 16, "600 K": 29, "900 K": 44}, "doping_at_that_power_factor_per_cm3": {"300 K": 1e+20, "600 K": 2e+20, "900 K": 4e+20}, "seebeck_coefficient_at_that_power_factor_microvolt_per_K": {"300 K": -164, "600 K": -172, "900 K": -165}, "gap_of_these_bands_eV": 1.08}, "ground_state": {"method": "r²SCAN", "program": "dft", "energy_above_hull_meV_per_atom": 24, "magnetic_order": "none"}, "notes_on_the_results": {"notes": ["The bands are r²SCAN's, corrected by a fit to HSE06's own levels at 51 k-points. Near the edges the fit misses a point that is left out of it by about 6 meV, on average.", "The bands have a gap of 1.08 eV, against a gap of 0.43 eV in r²SCAN with spin–orbit coupling.", "The sums count the calculated bands' states within 1.2 eV of the band edges, with BoltzTraP2's limit on the Fermi function's argument (fd._FD_XMAX) set to 60. For the second set, our script finds the mean squared velocity at each energy in bins of 0.005 meV, on up to eight randomly shifted k-meshes.", "BoltzTraP2 interpolated the bands from 1,595 k-points that symmetry leaves distinct, and misses further points near the edges by about 1 meV. The crystal's lattice planes lie up to 14.8 Å apart, so each k-point near a band edge was put on a line of 16 across the zone, at right angles to those planes. As a check, the sums were repeated with lines of half as many, and with a Fourier series that is smoother from one line to the next, each time with other random shifts. That changes the given tables of Seebeck coefficients and conductivities by 3% or less, with a coefficient's size taken as at least 86 μV/K and at most 500. Any that it changes by over 5%, or doesn't give, is null, as is an axis's coefficient wherever its conductivity is. So is any mass or power factor that rests on one, or itself changes by over 10%, or whose best doping isn't settled. The values along an axis are null wherever it conducts under 2% as well as the best, since the fit's errors of a few meV can exceed the bands' own dispersion along it.", "The undoped crystal's own electrons and holes change the coefficient by 10 μV/K or more up to 10¹⁸ per cm³ at 900 K, and the second set's often at heavier doping and lower temperature too. Those values hang on the gap, and on giving electrons and holes the same relaxation time.", "The undoped values hang on the gap, and the coefficient above all on the assumption that electrons and holes have the same relaxation time. At 600 and 900 K the two sets disagree even in its sign, so the bands alone don't settle it. At 600 K they hold only for a perfect crystal, since a real one's defects can outnumber so few carriers. At 300 K so few carriers cross the gap that they aren't given.", "The values without an axis are for grains of all orientations side by side. It can conduct under 5% as well along c as it does at best, so the coefficient there is of little use, and a few carriers of the other sign can set it.", "The remaining notes are on the crystal's structure and ground state.", "In r²SCAN, a gap as narrow as this crystal's is often half the real one, or less."]}, "run_times": {"this_property": ["r²SCAN+SOC single point with band energies, 12 runs (12 atoms, 169 k-points): from 9 s (bands at 8 k-points) to 50 s (bands at 191 k-points) on 16 vCPUs, summing to 4.9 min.", "Gaussian-process model of a hybrid's correction to the bands, 3 runs: 1 s each on 4 vCPUs (AMD EPYC), summing to 3 s.", "HSE06+SOC single point with band energies, 2 runs (12 atoms, 49 k-points, light settings): 64 s (bands at 19 k-points) and 82 s (bands at 24 k-points) on 16 vCPUs (AMD EPYC).", "BoltzTraP2, band interpolation and Boltzmann transport, 3 runs (12 atoms, 5 bands): from 11 s (807 irreducible k-points) to 54 s (1,595 irreducible k-points) on 4 vCPUs (AMD EPYC), summing to 1.8 min.", "Together these used 2.1 vCPU-hours."]}}